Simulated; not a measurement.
{"formula": "C16H8BrClF3NO", "space_group": "P-1", "property": "Bader charges", "method": {"name": "r²SCAN+rVV10, with Bader's analysis of the density", "program": "our DFT code", "known_error": "In our tests on over 100 crystals, our DFT code's and VASP's mean charges of an element differed by 0.01 e in the median, and by about 0.3 e at most, in perchlorates, where our DFT code's match a calculation with all the electrons."}, "notes": ["Sites are numbered by element in the order of the structure's list, and are given only where an element's atoms differ by 0.05 e or more.", "A Bader charge is not an oxidation state: in a salt it's usually smaller, and in an alloy it also counts how the atoms share the space.", "Our own script averages the atoms' charges, and gives any maximum of the density on a bond between two like atoms of a non-metal or metalloid to those atoms.", "The remaining notes are on the crystal's structure and ground state.", "In a crystal of molecules, the gap in r²SCAN+rVV10 was typically 35 to 45% narrower than by G₀W₀ in our tests."], "values": {"mean_charges_e": {"C": 0.25, "H": 0.08, "O": -1.13, "N": -1.23, "Br": 0.0, "Cl": -0.24, "F": -0.68}, "charges_of_unlike_sites_e": {"C1": 0.02, "C2": 1.17, "C3": 0.0, "C4": -0.01, "C5": 0.0, "C6": -0.01, "C7": 0.47, "C8": -0.01, "C9": 0.45, "C10": 0.04, "C11": 0.0, "C12": 1.83, "C13": -0.01, "C14": 0.02, "C15": 0.02, "C16": 0.03}, "mean_basin_volumes_Å3": {"C": 9.7, "H": 6.4, "O": 13.9, "N": 16.4, "Br": 32.6, "Cl": 28.9, "F": 15.0}}, "structure": {"cell": {"a": 7.334, "b": 8.713, "c": 11.655, "alpha": 80.77, "beta": 82.05, "gamma": 72.93}, "sites": [["C", "2i", 0.0326, 0.119, 0.2229], ["C", "2i", 0.0685, 0.7252, 0.8336], ["C", "2i", 0.0787, 0.9838, 0.1627], ["C", "2i", 0.0819, 0.1005, 0.337], ["C", "2i", 0.1633, 0.8313, 0.2172], ["C", "2i", 0.1685, 0.9477, 0.3913], ["C", "2i", 0.2021, 0.465, 0.8502], ["C", "2i", 0.205, 0.8133, 0.3324], ["C", "2i", 0.208, 0.5279, 0.9499], ["C", "2i", 0.2615, 0.3079, 0.8102], ["C", "2i", 0.2666, 0.2956, 0.6912], ["C", "2i", 0.2777, 0.647, 0.3952], ["C", "2i", 0.314, 0.1656, 0.8882], ["C", "2i", 0.3269, 0.146, 0.6508], ["C", "2i", 0.3739, 0.0156, 0.8484], ["C", "2i", 0.3815, 0.0072, 0.7298], ["H", "2i", 0.0442, 0.9992, 0.0737], ["H", "2i", 0.0508, 0.2053, 0.383], ["H", "2i", 0.1943, 0.7272, 0.1705], ["H", "2i", 0.2062, 0.9322, 0.4798], ["H", "2i", 0.2255, 0.4039, 0.6299], ["H", "2i", 0.3045, 0.1715, 0.9809], ["H", "2i", 0.3341, 0.1375, 0.5585], ["H", "2i", 0.4105, 0.9058, 0.9091], ["O", "2i", 0.1134, 0.5951, 0.7747], ["N", "2i", 0.1243, 0.6906, 0.9388], ["Br", "2i", 0.3148, 0.4209, 0.0872], ["Cl", "2i", 0.4583, 0.8195, 0.6793], ["F", "2i", 0.1332, 0.577, 0.4321], ["F", "2i", 0.3603, 0.6469, 0.4912], ["F", "2i", 0.4056, 0.5459, 0.3274]], "relaxed_in": "r²SCAN+rVV10", "starting_structure": "a measured one from the Crystallography Open Database"}, "ground_state": {"method": "r²SCAN+rVV10", "program": "our DFT code", "energy_above_hull_meV_per_atom": 292, "magnetic_order": "none"}, "run_times": {"this_property": ["Our DFT code, r²SCAN+rVV10 single point with Bader charges (62 atoms, 60 k-points): 75 s on 16 vCPUs (Intel Xeon)."]}}